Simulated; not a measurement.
{"formula": "KHg2SeBr8", "space_group": "P-1", "property": "effective masses", "method": {"name": "r²SCAN+rVV10 without spin–orbit coupling or phonons, as the bare bands' conductivity masses, averaged over each edge's carriers at 300 K", "program": "The DFT code and BoltzTraP2 26.3.1"}, "notes": ["A carrier's mass is the harmonic mean over directions.", "The distance to the next band is the least at one k-point, among the states within 0.1 eV of the edge.", "Spin–orbit coupling on its heavy atoms can change the masses markedly.", "The moments are held in their order, which a real crystal may have lost at 300 K. Another order, even of nearly the same energy, can halve or double a heavy mass.", "The remaining notes are on the crystal's structure and ground state.", "Where the moments lie on non-metals, the gap in r²SCAN+rVV10 can be far narrower than a hybrid functional's.", "r²SCAN+rVV10 can choose the wrong magnetic order, or give one to a crystal that really has none."], "caution": "Some of these results are doubtful; see the notes after them.", "values": {"electron_mass_mₑ": 3.4, "electron_masses_by_direction_mₑ": {"at 8° from [110]": 1.6, "at 13° from [1−10]": 5.0, "at 3° from the normal to the ab plane": 20}, "electron_density_of_states_mass_mₑ": 3.0, "effective_density_of_conduction_states_at_300_K_per_cm3": 1.3e+20, "distance_to_the_next_conduction_band_of_its_spin_eV": 1.6, "hole_mass_mₑ": 2.1, "hole_masses_by_direction_mₑ": {"at 17° from [110]": 0.87, "at 24° from [1−11]": 4.9, "at 12° from the normal to the ab plane": 16}, "hole_density_of_states_mass_mₑ": 3.0, "effective_density_of_valence_states_at_300_K_per_cm3": 1.3e+20, "distance_to_the_next_valence_band_of_its_spin_eV": 0.42}, "structure": {"cell": {"a": 6.741, "b": 7.38, "c": 8.603, "alpha": 83.03, "beta": 69.58, "gamma": 88}, "sites": [["K", "1a", 0, 0, 0], ["Hg", "2i", 0.5163, 0.4869, 0.7385], ["Se", "1b", 0, 0, 0.5], ["Br", "2i", 0.2285, 0.8489, 0.6585], ["Br", "2i", 0.2844, 0.9042, 0.2345], ["Br", "2i", 0.2302, 0.3768, 0.5293], ["Br", "2i", 0.2451, 0.3877, 1.0114]], "relaxed_in": "r²SCAN+rVV10", "starting_structure": "a calculated one from the Alexandria database"}, "ground_state": {"method": "r²SCAN+rVV10", "program": "dft", "energy_above_hull_meV_per_atom": 85, "magnetic_order": "antiferromagnetic"}, "notes_on_the_results": {"notes": ["The gap of these bands, 0.58 eV, is well under HSE06's, 1.25, so their edges may be other states than the real ones, or have other shapes.", "The magnetic cell is twice as large as the crystal's primitive cell. That folds the bands, so the next band can be the same one, brought from another wavevector.", "The remaining notes are on the crystal's structure and ground state.", "The crystal's relaxation moved far from the starting structure."], "on_the_method": {"known_error": "We have no test on magnets or on bands as narrow as its electrons', whose masses depend strongly on the functional, and whose real carriers often hop as small polarons."}}, "run_times": {"this_property": ["r²SCAN+rVV10 single point with band energies, 5 runs (24 atoms, 60 k-points, spin-polarised): from 72 s (bands at 42 k-points) to 5.9 min (bands at 267 k-points) on 16 vCPUs, summing to 16 min.", "BoltzTraP2, band interpolation and Boltzmann transport (24 atoms, 4 bands, 553 irreducible k-points): 4 s on 4 vCPUs (Intel Xeon).", "Together these used 4.2 vCPU-hours."]}}